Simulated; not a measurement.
{"formula": "Ba2NbWN5", "space_group": "Cmc2_1", "property": "surface energy and band edges", "of": {"face": "(1 0 0)", "termination": "Ba2NbWN5, with Ba2NbWN5 at 1.69 Å beneath it as cut"}, "method": {"name": "r²SCAN on a slab, with HSE06 for the band edges that are marked so", "program": "dft", "known_error": "In our tests on ten faces, ionisation energies were on average 0.4 eV off in HSE06 and 0.8 in r²SCAN, and up to 1.1 and 1.7 too low (MgO), and seven faces' affinities 0.3 and 0.4 eV off on average, and up to 0.9 and 1.2; the surface energy is untested."}, "notes": ["The band edges are the crystal's own, and leave out the face's states in the gap.", "The cut breaks 13.4 Ba–N (2.75 to 3.18 Å), 4.5 Nb–N (2.06 to 2.40 Å) and 2.2 W–N (1.94 Å) bonds per nm², for the two new faces together.", "The slab is bare and stoichiometric. A learned potential (PET-OMat) chose its cut and starting positions, from which r²SCAN relaxed it, with its middle held. A reconstruction may have been missed.", "The values leave out spin–orbit coupling.", "The remaining notes are on the crystal's structure and ground state.", "The gap in r²SCAN is typically 20 to 30% too narrow, by our tests."], "caution": "Some of these results are doubtful; see the notes after them.", "values": {"surface_energy_J_per_m2": 1.03, "ionisation_energy_eV": 4.16, "electron_affinity_eV": 2.0, "ionisation_energy_hse06_eV": 4.61, "electron_affinity_hse06_eV": 1.8, "gap_at_face_eV": 1.79, "filled_surface_states_above_valence_top_eV": 0.17, "empty_surface_states_below_conduction_bottom_eV": 0.2, "tensile_surface_stress_averaged_over_directions_N_per_m": -0.1, "outer_atoms_move_out_from_slab_middle_A": {"N": {"least": -0.4, "greatest": 0.86}, "Ba": {"least": 0.1, "greatest": 0.36}, "Nb": -0.43, "W": -0.12}}, "structure": {"cell": {"a": 3.374, "b": 15.657, "c": 11.48}, "sites": [["Ba", "4a", 0, 0.1148, 0], ["Ba", "4a", 0, 0.1362, 0.3577], ["Nb", "4a", 0, 0.2155, 0.6429], ["W", "4a", 0, 0.4423, 0.2332], ["N", "4a", 0, 0.0366, 0.6557], ["N", "4a", 0, 0.2919, 0.0411], ["N", "4a", 0, 0.328, 0.2787], ["N", "4a", 0, 0.329, 0.6733], ["N", "4a", 0, 0.498, 0.3684]], "relaxed_in": "r²SCAN", "starting_structure": "a calculated one from the Alexandria database", "slab": {"atoms": 180, "thickness_A": 16.9, "surface_cell": {"a": 11.48, "b": 15.66, "gamma": 90.0}}}, "ground_state": {"method": "r²SCAN", "program": "dft", "energy_above_hull_meV_per_atom": 32, "magnetic_order": "none"}, "notes_on_the_results": {"notes": ["Relaxing forms new W–N bonds of 1.95 Å in place of severed ones.", "It moves N atoms by up to 2.8 Å, so the values are of a face that has rearranged, and may no longer end as it was cut.", "The surface energy isn't converged with thickness: a thinner slab gives 1.14 J/m².", "The surface stress isn't converged with thickness: a thinner slab gives 0.2 N/m."]}, "run_times": {"this_property": ["The learned potential PET-OMat, first guess at the structure, which DFT may not use (18 atoms): 14 s on 4 vCPUs (AMD EPYC).", "The learned potential PET-OMat, screening and relaxations of candidate slabs, 5 runs (at most 128 atoms): from 71 s (1 face) to 9.9 min (13 faces) on 16 vCPUs, summing to 19 min.", "r²SCAN relaxation in a fixed cell, 4 runs (cell with vacuum): from 20 s (36 atoms, 10 k-points, 7 steps) to 5.9 min (180 atoms, 4 k-points, 10 steps) on 16 vCPUs, summing to 11 min.", "r²SCAN single point, 6 runs: from 26 s (18 atoms, 48 k-points) to 73 s (36 atoms, 12 k-points, cell with vacuum) on 4 vCPUs (Intel Xeon), summing to 4.1 min.", "r²SCAN single point, 14 runs: from 19 s (36 atoms, 3×3×3 k-mesh) to 12 min (72 atoms, 63 k-points, cell with vacuum) on 16 vCPUs (Intel Xeon), summing to 34 min.", "r²SCAN single point with band energies, 2 runs (cell with vacuum): 1.7 min (54 atoms, 12 k-points, bands at 23 k-points) and 8.2 min (180 atoms, 4 k-points, bands at 12 k-points) on 16 vCPUs (Intel Xeon).", "r²SCAN single point with band energies, 2 runs (18 atoms, bands at 1 k-point): 22 s (24 k-points) and 29 s (40 k-points) on 4 vCPUs (Intel Xeon).", "HSE06 single point with band energies (18 atoms, 40 k-points, bands at 5 k-points): 51 s on 16 vCPUs (Intel Xeon).", "HSE06 single point, 2 runs (cell with vacuum): 1.7 min (36 atoms, 8 k-points) and 8.2 min (126 atoms, 2 k-points) on 16 vCPUs (Intel Xeon).", "Together these used 23 vCPU-hours.", "These runs were for 5 cuts of its faces together."]}}